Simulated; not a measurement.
{"formula": "Cs3Fe2F9", "space_group": "P6_3/mmc", "property": "lattice thermal conductivity", "of": {"temperature_K": 600}, "method": {"name": "the phonons' Boltzmann equation with three-phonon, four-phonon and isotope scattering but none by spins, and wave-like tunnelling between branches, on forces from r²SCAN+U", "program": "The DFT code, phono3py 4.13 and FourPhonon 1.3, with our own scripts for the force constants", "known_error": "In our tests near 300 K, some in PBEsol, crystals that were too anharmonic for this method or had imaginary modes came out at 0.3 to 4 times the measured value."}, "notes": ["The forces are those of the antiferromagnetic state that was calculated, at 0 K. Heat that the spins carry is left out, and so is their scattering of phonons. That scattering would lower the lattice's part, above all where the spins are disordered. In our test at 300 K, MnF₂, MnO and MnTe, and NiO and Fe₂O₃ with a U, came out at 0.7 to 1.4 times their measured conductivities, but Cr₂O₃ at 3.4 times.", "An element's sites are numbered in the order in which the structure lists them.", "Wavevectors q are in the reciprocal axes of the conventional cell.", "The remaining notes are on the crystal's structure and ground state.", "In our tests on five chlorides and bromides, the gap in r²SCAN with a U was up to 1.5 eV too narrow. We have tested no fluoride, whose gap may be several eV too narrow.", "r²SCAN+U can choose the wrong magnetic order, or give one to a crystal that really has none."], "caution": "Some of these results are doubtful; see the notes after them.", "values": {"conductivity_W_per_m_K": null}, "structure": {"cell": {"a": 6.341, "c": 14.754}, "sites": [["Cs", "2c", "1/3", "2/3", 0.25], ["Cs", "4f", "1/3", "2/3", 0.5688], ["Fe", "4e", 0, 0, 0.1513], ["F", "6h", 0.867, 0.734, 0.25], ["F", "12k", 0.151, 0.302, 0.093]], "relaxed_in": "r²SCAN+U (U = 2.5 eV on Fe)", "starting_structure": "a measured one from the Crystallography Open Database"}, "ground_state": {"method": "r²SCAN+U", "program": "dft", "energy_above_hull_meV_per_atom": 0, "magnetic_order": "antiferromagnetic", "kind_of_order_is_decided_in_this_method": false}, "notes_on_the_results": {"notes": ["The conductivity isn't settled, since in displacements as large as thermal motion's at 600 K the cubic forces are 32.9% of the harmonic ones, and we trust force constants of the lattice at rest only up to 30%. The fitted force constants give no imaginary phonon.", "Its phonons' widths are on average 15.6% of their frequencies, counting none as over 100%, where we trust this perturbation theory only up to 8%. Without four-phonon scattering, whose calculated rates are unsure once they are so high, the mean width would be 6.8%. The solution itself came to 0.58 W/(m K), as a mean over directions. That and the figures below may be far off, and count as no values. In our tests, crystals that were too anharmonic mostly came out at 0.4 to 0.9 times their measured conductivities, but CuI at 4 times. The force constants were fitted to the forces in 46 randomly displaced supercells, with Born charges found by perturbation theory with PBEsol+U, on the crystal as relaxed in that, with a U of 3.5 eV on Fe.", "By direction, the solution came to 0.55 W/(m K) in the plane of a and b, and 0.65 along c.", "The heat capacity is 2.18 MJ/(m³ K). In displacements as large as classical thermal motion's, the cubic forces are 33% of the harmonic ones. The strongest bonds set that figure, which says little of a loosely held atom. Over all the modes, most of which carry little heat, the phonons' widths are on average 15.6% of their frequencies, and would be 6.8% without four-phonon scattering. Four-phonon collisions make 26% of the scattering of those that carry the heat.", "Half of the heat is carried by phonons below 36 cm⁻¹, and nine tenths below 243, in a spectrum that reaches 578 and whose widest gap runs from 445 to 511. Half is carried by free paths of over 2.7 nm, in modes that hold 1.5% of the heat capacity. Half is carried by phonons that are faster than 1.6 km/s, and half by those that live longer than 1.8 ps. These medians follow whichever modes still carry the heat, so more scattering can raise them.", "By frequency, in steps of 50 cm⁻¹ from zero, the shares of the heat are 63, 16, 2, 2, 9, 2, 0 and 1%, with 5% above 400. By branch, counted from the lowest at each wavevector, the first 6 carry 18, 15, 16, 4, 8 and 2%, and the other 78 together 39%.", "These are the 8 modes with the largest shares of the heat on this mesh of 243 wavevectors, each with its number of equivalent wavevectors, its frequency, speed and lifetime, and their joint share: branch 3 at q = (1/9, 0, 0), ×6, 21 cm⁻¹, 3.1 km/s, 6.9 ps, 7.1%; branch 1 at q = (1/9, 0, 1/3), ×12, 16 cm⁻¹, 1.6 km/s, 10 ps, 5.6%; branch 5 at q = (1/9, 0, 1/3), ×12, 29 cm⁻¹, 2.7 km/s, 2.6 ps, 4.1%; branch 1 at q = (1/9, 0, 0), ×6, 11 cm⁻¹, 1.6 km/s, 13 ps, 3.4%; branch 3 at q = (0, 0, 1/3), ×2, 20 cm⁻¹, 2.6 km/s, 8.8 ps, 2.9%; branch 2 at q = (1/9, 0, 1/3), ×12, 16 cm⁻¹, 1.6 km/s, 4.8 ps, 2.6%; branch 2 at q = (1/9, 0, 0), ×6, 11 cm⁻¹, 1.6 km/s, 8.8 ps, 2.5%; branch 1 at q = (1/9, 1/9, 1/3), ×12, 22 cm⁻¹, 1.5 km/s, 4.8 ps, 1.8%. The modes nearest Γ also stand for the longer waves that the mesh misses, so their shares, and those of the lowest frequencies, depend on the mesh. The four-phonon rates are sampled at random, so the lifetime and share of a mode that is scattered mostly that way can be far off.", "It would be 24% higher without four-phonon scattering, the same with one isotope of each element, and the same by relaxation times. Tunnelling between modes gives 47% of it, or 0.28 W/(m K), which is left out of the shares of the heat above. Our own correction for the longest sound waves, which phono3py's mesh samples poorly, gives 7% of the conductivity. In grains of 100 nm, whose walls scatter every phonon, it is 0.56 W/(m K), or 97% as much. That includes 0.28 W/(m K) of tunnelling, which was calculated again with the walls' scattering added to the modes' widths. Of the heat in those grains, tunnelling aside, half is carried below 38 cm⁻¹ and nine tenths below 244, and the lowest three branches carry 46%. With tunnelling, the conductivity within such a grain is 0.53 W/(m K) along a, 0.53 along b and 0.63 along c. Tunnelling isn't calculated again for the mean values without four-phonon scattering and with one isotope of each element, but is held at 0.28 W/(m K).", "By the fitted force constants, the lowest optical mode at Γ is 36 cm⁻¹, moving the atoms mostly perpendicular to c, with 56% of its kinetic energy on Cs (38% on Cs1 and 18% on Cs2), 27% on F (17% on F2) and 17% on Fe; and the lowest mode of the waves that double the cell, at A, is 19 cm⁻¹, moving the atoms mostly perpendicular to c, with 60% of its kinetic energy on Cs (40% on Cs2 and 20% on Cs1), 24% on F (17% on F2) and 15% on Fe. Under 40 cm⁻¹ the fit can be off by tens of cm⁻¹, and can hide a weak instability. A mode can be low because its atoms are heavy, so these shares needn't show which atom is held most loosely.", "At 600 K its phonons are strongly damped. Heat then also shifts their frequencies, which is left out, and can change the value by a third or more.", "A separate calculation of its harmonic spectrum, by frozen waves, found no imaginary mode at its own wavevectors.", "The remaining notes are on the crystal's structure and ground state.", "The magnetic order is undecided, since the lowest states are too close to rank with confidence."]}, "run_times": {"this_property": ["Drawing of randomly displaced supercells: 3 s on 4 vCPUs (AMD EPYC).", "r²SCAN+U single point, 50 runs (spin-polarised): from 12 s (84 atoms, 2 k-points) to 71 s (140 atoms, 4 k-points) on 16 vCPUs (AMD EPYC), summing to 26 min.", "PBEsol+U single point (28 atoms, 32 k-points, spin-polarised): 27 s on 4 vCPUs (AMD EPYC).", "PBEsol+U single point (28 atoms, 108 k-points, spin-polarised): 17 s on 16 vCPUs (AMD EPYC).", "PBEsol+U relaxation (28 atoms, 32 k-points, spin-polarised, 7 steps): 24 s on 16 vCPUs (AMD EPYC).", "PBEsol+U single point with band energies, 2 runs (28 atoms, 108 k-points, spin-polarised): 22 s (bands at 12 k-points) and 42 s (bands at 41 k-points) on 16 vCPUs (AMD EPYC).", "PBEsol+U DFPT permittivity and Born charges with their ground state (28 atoms, 32 k-points, further k-points of its own for the field's response, spin-polarised): 50 s on 16 vCPUs (AMD EPYC).", "phono3py and FourPhonon, phonon Boltzmann transport with three-phonon scattering and randomly sampled four-phonon processes, after a fit of force constants to given forces (28 atoms, 243 three-phonon q-points): 3.7 min on 16 vCPUs (AMD EPYC).", "Together these used 8.7 vCPU-hours."]}}